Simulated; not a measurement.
{"step": "Si3H8* → SiH3SiHSiH3* + H*", "covered_by": "Cl*, 14 in the cell, or 8.9 a nm²", "face": "IrSi(011)", "about": "Part of a network of reactions for the thermal atomic layer deposition of IrSi on itself. The slab was cut from the crystal at rev-vdW-DF2's lattice (a = 5.556, b = 3.295, c = 6.265 Å), and is 7.4 Å thick, with its lowest 50% of atoms held and Si outermost. In rev-vdW-DF2 it had the lowest surface energy, by only 1 to 3%, of 38 endings of 9 low-index faces that aren't polar, each in its smallest cell, at chemical potentials midway between those of the film's equilibria with its two neighbouring solids. In rev-vdW-DF2's tests of this slab with Cl, CO and an adatom, a finer k-mesh than the energies' moved an energy of adsorption by up to 0.03 eV (1.6%), and more held layers by 0.07 eV (4.1%), where the percentages are of those energies' mean size.", "method": "Plane-wave PAW DFT in our DFT code. rev-vdW-DF2 made the structures and vibrations, from starts that learned potentials proposed, and r²SCAN+rVV10, optB88-vdW and RPBE are single points on those structures. optB88-vdW is close kin to rev-vdW-DF2, so their agreement shows little. RPBE has no dispersion, so it binds large fragments too weakly, to the slab and to each other. A star marks what is adsorbed. Energies are electronic, with no zero-point energy unless they say so. PET-MAD ran with D3 dispersion. The slab is Ir48Si48, with its lowest 48 atoms held, in a cell of 1.57 nm² by 27.5 Å, with a dipole correction. Its k-mesh is 2×2 shifted for structures and 2×2 shifted for energies, which are extrapolated from a Gaussian smearing of 0.2 eV. Each energy had a search for lower electronic states. rev-vdW-DF2's also tested for a magnet, and the other methods have spin only where it found one. In a bond or a structure the slab's atoms are marked (s) and the layer's (l), and z is from the slab's highest atom under the layer alone. Atoms count as bonded within 1.22 times the sum of their covalent radii plus 0.1 Å, and hollows of different stacking aren't told apart. Wavenumbers are with the slab held still, so by the reduced mass the stretch of a bond to one of its atoms is too low, by up to about half where that atom is much the lighter. The layer is held still too, so the stretch of a heavy atom's bond to one of its light atoms can be several times too low. The layer's copies are spectators, and whatever the equation names is added to them. Every structure has that same count, which stay whole on the slab but are arranged anew, and its energy is taken against the layer alone, as its own search arranged it, which needn't be the lowest way. What is added can squeeze the spectators into the rest of a small cell, which can cost more than on a wide face at this coverage. Only a metal atom that is added, bare or in a complex, may bond to spectators, and not if one of its ligands is their like. Any other bond to one counts as another species, and so as another step. Whether such a layer would form, or last at a process's temperature, isn't tested here. Each reactant and product is at its lowest found, in a cell of its own with the whole layer. But Si3H8* was sought by landing the free molecule, so a lower form may lie behind a barrier. A path may pass through such a form, and the values still count from the given one.", "the_layer_alone_in_rev-vdW-DF2": {"copies_by_their_bonds": {"Cl to 1 Si": 8, "Cl to 2 Ir": 6}}, "search": "The learned potential PET-MAD began 18 scans and 40 guesses with the bonds half made, tried tops in 64 further arrangements of the spectators, and refined the lowest. DFT tried 3 of its lowest paths, and a lower one may exist. Moves between sites, of the spectators too, are taken to be faster than the step.", "known_errors": ["Against 15 barriers of small molecules on Ru, Rh, Ir and NiAl, derived from measurements (three are those of functionals that match molecular beams, one of them RPBE), the mean absolute error was 0.41 eV (46% of the mean size) in rev-vdW-DF2, 0.50 (55%) in r²SCAN+rVV10, 0.35 (39%) in optB88-vdW and 0.16 (18%) in RPBE. On average rev-vdW-DF2 put the 7 from the gas 0.56 eV (77%) too low, the 5 splittings on the surface 0.29 eV (31%) too low and the 3 recombinations 0.28 eV (22%) too high. In rev-vdW-DF2, 29 differences between them of over 0.2 eV (0.87 on average) were 58% off, and 86% had the right sign. So rev-vdW-DF2 missed our pass mark (0.2 eV and 25%, with differences under 50% off and 85% right in sign). RPBE met it. Trends between faces are barely tested. No measured case had a halogen, a precursor or a large ligand, or was on Mo or a silicide.", "That check is of clean faces. Among spectators only two values were checked, water's binding among O on Ru and CO's barrier to burning among O on Rh (with 0.44 of a layer, against the measured 0.5), and the mean absolute error was 0.18 eV (20% of the mean size) in rev-vdW-DF2, 0.33 (37%) in r²SCAN+rVV10, 0.18 (21%) in optB88-vdW and 0.27 (30%) in RPBE. These are too few for a pass.", "A lower arrangement may exist. A fragment that is no step's reactant has seldom had such a start.", "Of 161 random states and tops on covered faces, a search twice as long from another seed found one lower by over 0.1 eV for 29 (18%), by 1.12 eV at most, and only a higher one for 25. It found one for 1 of the 2 that had none.", "In 14 random cases with no spin in the narrower cells, VASP's r²SCAN+rVV10 gave the saddles' heights over their two ends within 0.008 eV of this program's on average (1.0% of their mean size), and 0.04 eV at worst."], "outcome": "The top is a saddle that was converged on DFT's forces, with a negative curvature along its mode. DFT relaxations from its two sides gave the structures before and after it. Those could stop at 0.05 eV/Å, so either may be a shelf and no true minimum.", "top_above_the_reactants_eV": {"covered": {"rev-vdW-DF2": 0.64, "r²SCAN+rVV10": 0.63, "optB88-vdW": 0.78, "RPBE": 1.96, "range": "1.33 eV, 133% of their mean size (0.15 eV without RPBE)"}, "clean": {"rev-vdW-DF2": -0.02, "r²SCAN+rVV10": -0.02, "optB88-vdW": -0.01, "RPBE": -0.04}}, "top_above_the_free_molecule_eV": {"covered": {"rev-vdW-DF2": 0.24, "r²SCAN+rVV10": 0.27, "optB88-vdW": 0.22, "RPBE": 2.21, "range": "1.99 eV, 271% of their mean size (0.05 eV without RPBE)", "signs": "agree"}, "clean": {"rev-vdW-DF2": -0.61, "r²SCAN+rVV10": -0.71, "optB88-vdW": -0.64, "RPBE": 0.38}}, "top_above_the_products_eV": {"covered": {"rev-vdW-DF2": 1.49, "r²SCAN+rVV10": 1.88, "optB88-vdW": 1.19, "RPBE": 1.16, "range": "0.72 eV, 50% of their mean size (0.69 eV without RPBE)"}, "clean": {"rev-vdW-DF2": 2.07, "r²SCAN+rVV10": 2.48, "optB88-vdW": 1.8, "RPBE": 1.85}}, "reaction_energy_eV": {"covered": {"rev-vdW-DF2": -0.85, "r²SCAN+rVV10": -1.24, "optB88-vdW": -0.41, "RPBE": 0.81, "range": "2.05 eV, 248% of their mean size (0.83 eV without RPBE)", "signs": "differ, but only by RPBE's"}, "clean": {"rev-vdW-DF2": -2.08, "r²SCAN+rVV10": -2.49, "optB88-vdW": -1.81, "RPBE": -1.89}}, "rise_of_the_top_from_the_clean_face_eV": {"rev-vdW-DF2": 0.85, "r²SCAN+rVV10": 0.98, "optB88-vdW": 0.86, "RPBE": 1.83, "range": "0.98 eV, 87% of their mean size (0.13 eV without RPBE)", "signs": "agree"}, "rates": {"about": "By transition-state theory, at kT/h over the highest in free energy of the top and the two sides, with no tunnelling, diffusion or count of equivalent paths. Where two fragments meet, a constant is per site, and is to be multiplied by both coverages. The adsorbate's atoms vibrate harmonically on a rigid slab, with imaginary modes and those under 50 cm⁻¹ raised to that, which understates the entropy of what is loosely bound. They leave out the layer's own vibrations and the entropy of its arrangements.", "°C": [200, 300, 400], "forward": {"rev-vdW-DF2_zero_point_change_to_the_top_eV": 0.0, "rev-vdW-DF2_prefactor_over_the_top_at_300_°C_per_s": "1.0e+10", "log10_rate_constant_per_s": {"rev-vdW-DF2": [3.2, 4.4, 5.2], "r²SCAN+rVV10": [3.3, 4.4, 5.2], "optB88-vdW": [1.7, 3.1, 4.1], "RPBE": [-10.9, -7.3, -4.8], "range": [14.2, 11.7, 10.0], "range_without_RPBE": [1.6, 1.3, 1.1]}}, "backward": {"rev-vdW-DF2_zero_point_change_to_the_top_eV": -0.03, "rev-vdW-DF2_prefactor_over_the_top_at_300_°C_per_s": "2.3e+13", "log10_rate_constant_per_s": {"rev-vdW-DF2": [-2.3, 0.5, 2.5], "r²SCAN+rVV10": [-6.3, -2.9, -0.4], "optB88-vdW": [0.9, 3.2, 4.7], "RPBE": [1.3, 3.5, 5.0], "range": [7.6, 6.4, 5.4], "range_without_RPBE": [7.2, 6.1, 5.1]}}, "from_the_gas": {"about": "Of an ideal gas that is trapped at every collision, and then either leaves or takes this step, on 15 sites a nm². It assumes a free way to where the path begins, which may be a ready hole in the layer, so the real chance may be orders of magnitude lower.", "collisions_per_site_and_s_at_10_Pa": [8400.0, 7600.0, 7000.0], "log10_chance_per_collision_if_the_way_in_is_free": {"rev-vdW-DF2": [-9.3, -8.7, -8.2], "r²SCAN+rVV10": [-9.6, -8.9, -8.4], "optB88-vdW": [-9.0, -8.4, -8.0], "RPBE": [-30.2, -26.0, -22.9], "range": [21.2, 17.6, 14.9], "range_without_RPBE": [0.6, 0.5, 0.4]}}}, "in_rev-vdW-DF2": {"apart": {"Si3H8*": "it lies clear of the slab", "H*": "H to 1 Ir", "SiH3SiHSiH3*": "Si to 2 Ir; H to 1 Ir; Si to 1 Si; H to 1 Si"}, "along_the_path": {"before": {"eV_against_the_top_on_the_structures_mesh": -0.18, "parting_Si5–H6_Å": 1.51, "bonded": "H to 1 Si"}, "top": {"eV_against_the_top_on_the_structures_mesh": 0.0, "parting_Si5–H6_Å": 1.65, "bonded": "H to 1 Si; Si to 1 Ir; H to 1 Ir"}, "after": {"eV_against_the_top_on_the_structures_mesh": -0.27, "parting_Si5–H6_Å": 2.25, "bonded": "H to 1 Si; Si to 1 Ir; H to 2 Ir"}}, "at_the_top": {"bonds_to_the_slab_Å": {"H4–Si(s)": [1.75], "Si5–Ir(s)": [2.92], "H6–Ir(s)": [1.76]}, "own_bonds_Å": {"Si1–H2": 1.49, "Si1–H3": 1.49, "Si1–H4": 1.58, "Si1–Si5": 2.33, "Si5–H6": 1.65, "Si5–H7": 1.48, "Si5–Si8": 2.36, "Si8–H9": 1.49, "Si8–H10": 1.48, "Si8–H11": 1.5}, "bader_charge_e": 0.16, "bader_charges_e": {"Si1": 1.75, "Si5": 1.18, "Si8": 2.08}, "work_function_eV": {"the_layer_alone": 5.97, "with_it": 5.46}, "wavenumbers_cm-1": "64i 72 88 115 128 155 164 190 316 354 381 443 459 515 524 575 687 727 780 844 893 904 914 1010 1073 1496 1709 2132 2153 2165 2203 2204 2247", "to_the_nearest_spectators_Å": ["H7–Cl(l) 2.53", "H7–Cl(l) 2.58", "H10–Cl(l) 2.73"], "structure_Å": "Si1 0.00 0.00 2.82; H2 -0.45 1.29 3.41; H3 -0.56 -1.16 3.58; H4 -0.79 -0.12 1.46; Si5 2.24 -0.31 2.26; H6 3.02 -0.12 0.81; H7 2.35 -1.78 2.43; Si8 3.58 0.64 3.95; H9 4.28 -0.50 4.63; H10 4.57 1.66 3.51; H11 2.62 1.25 4.92; Si(s) -0.30 -0.12 -0.22; Ir(s) 2.04 0.31 -0.59; Cl(l) 1.10 -3.46 1.00; Cl(l) 4.47 -3.16 1.97; Cl(l) 4.92 2.66 1.00"}}, "notes": ["Si3H8* is bound differently on the clean face (H to 1 Ir), so the two faces' values are of unlike states.", "The clean face's top is no saddle.", "Where a top lies below the reactants or the products, the barrier is only the rise to the higher of those.", "In RPBE the reactant lies above the free molecule at this structure, so barriers and rates from that state mean little there."], "doubts": ["The barrier to getting through the layer from the gas has no estimate here, and may be what limits this step.", "Some of these results are doubtful; see the notes after them."], "notes_on_the_results": {"doubts": ["In rev-vdW-DF2 3 of 5 starts of Si3H8* on the clean face didn't stay as they were. The lowest of those became SiH3SiH2SiH2* + H*, 0.68 eV below the given state, which may be short-lived.", "On PET-MAD 49 of 112 starts of Si3H8* on the clean face broke up, so it may split as it lands. Its state is only the lowest that stayed whole.", "In rev-vdW-DF2 1 of 4 starts of SiH3SiHSiH3* on the clean face didn't stay as they were. The lowest of those became SiH3SiHSiH2* + H*, 0.59 eV above the given state, which may be short-lived."]}, "run_times": ["a search for a fragment's layers with the learned potential PET-MAD (120 atoms): 4,595 s on 16 vCPUs (AMD EPYC).", "anneals by molecular dynamics, and relaxations with a learned potential, and not DFT (110 atoms): 106 s on one shared H100.", "relaxations with a learned potential, and not DFT (110 atoms): 1 s on one shared H100.", "rev-vdW-DF2 relaxation of a slab in our DFT code, 5 runs (110 atoms): 137 to 345 s each on 16 vCPUs (AMD EPYC).", "rev-vdW-DF2 single point on a slab in our DFT code, with a search for lower electronic states, 4 runs (110 to 121 atoms): 35 to 901 s each on 16 vCPUs (AMD EPYC, Intel Xeon).", "a search for a fragment's poses with the learned potential PET-MAD (107 atoms): 722 s on 16 vCPUs (AMD EPYC).", "a search for a step's saddles with the learned potential PET-MAD, 2 runs (107 to 121 atoms): 1,189 to 1,345 s each on 16 vCPUs (AMD EPYC, Intel Xeon).", "a search for a fragment's poses among spectators with the learned potential PET-MAD (121 atoms): 353 s on 16 vCPUs (AMD EPYC).", "rev-vdW-DF2 search for a saddle and its ends in our DFT code, with the learned potential PET-MAD choosing the steps (121 atoms): 1,807 s on 16 vCPUs (Intel Xeon).", "r²SCAN+rVV10 single point on a slab in our DFT code, with a search for lower electronic states, 2 runs (110 to 121 atoms): 388 to 416 s each on 16 vCPUs (Intel Xeon).", "optB88-vdW single point on a slab in our DFT code, with a search for lower electronic states, 2 runs (110 to 121 atoms): 38 to 78 s each on 16 vCPUs (AMD EPYC, Intel Xeon).", "RPBE single point on a slab in our DFT code, with a search for lower electronic states, 2 runs (110 to 121 atoms): 28 to 113 s each on 16 vCPUs (AMD EPYC, Intel Xeon).", "rev-vdW-DF2 force constants of an adsorbate by finite differences in our DFT code, 2 runs (121 atoms): 1,700 to 2,076 s each on 16 vCPUs (Intel Xeon)."]}